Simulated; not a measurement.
{"formula": "AlNbO4", "space_group": "C2/m", "property": "electric field gradients and quadrupole couplings", "method": {"name": "r²SCAN", "program": "dft", "known_error": "In our tests on 74 crystals, 83 quadrupole couplings of various elements lay typically 10% from the measured ones, and within 25% four times in five, though small ones can be far off."}, "notes": ["The gradients are for atoms at rest. Vzz is the tensor's principal value of largest size. A coupling is the size of eQVzz/h, for the isotope's tabulated quadrupole moment Q (Stone, IAEA, INDC(NDS)-0833, 2021). A site's number counts its element's sites in the structure's order.", "The remaining notes are on the crystal's structure and ground state.", "A crystal with this formula and space group has been made, but this one began from another, predicted structure, and needn't have the same arrangement of atoms.", "In a wide-gap oxide of Ti, V, Nb, Ta, Mo or W, the gap in r²SCAN is typically 0 to 15% below the measured edge of absorption, by our tests."], "caution": "Some of these results are doubtful; see the notes after them.", "structure": {"cell": {"a": 12.052, "b": 3.76, "c": 13.015, "beta": 106.65}, "sites": [["Al", "4i", 0.0946, 0, 0.3439], ["Al", "4i", 0.195, 0, 0.1537], ["Nb", "4i", 0.1074, 0, 0.8655], ["Nb", "4i", 0.1979, 0, 0.6347], ["O", "4i", 0.0573, 0, 0.188], ["O", "4i", 0.0621, 0, 0.683], ["O", "4i", 0.1332, 0, 0.0086], ["O", "4i", 0.1379, 0, 0.4924], ["O", "4i", 0.258, 0, 0.3223], ["O", "4i", 0.269, 0, 0.8289], ["O", "4i", 0.3522, 0, 0.1469], ["O", "4i", 0.3693, 0, 0.6525]], "relaxed_in": "r²SCAN", "starting_structure": "a calculated one from the Materials Project"}, "values": {"sites": {"Al1": {"Vzz_1e21_V_per_m2": 0.76, "asymmetry": 0.07, "Vzz_axis": "at 28° to its shortest bond (to O)", "isotope": "27Al", "quadrupole_coupling_size_MHz": 2.68, "highest_NQR_line_MHz": 0.803}, "Al2": {"Vzz_1e21_V_per_m2": 0.92, "asymmetry": 0.52, "Vzz_axis": "towards a neighbouring O", "isotope": "27Al", "quadrupole_coupling_size_MHz": 3.26, "highest_NQR_line_MHz": 0.933}, "Nb1": {"Vzz_1e21_V_per_m2": 0.8, "asymmetry": 0.58, "isotope": "93Nb", "quadrupole_coupling_size_MHz": 6.17, "highest_NQR_line_MHz": 1.0}, "Nb2": {"Vzz_1e21_V_per_m2": -10.2, "asymmetry": 0.25, "isotope": "93Nb", "quadrupole_coupling_size_MHz": 78.9, "highest_NQR_line_MHz": 13.1}, "O1": {"Vzz_1e21_V_per_m2": 2.58, "asymmetry": 0.1, "isotope": "17O", "quadrupole_coupling_size_MHz": 1.6, "highest_NQR_line_MHz": 0.478}, "O2": {"Vzz_1e21_V_per_m2": -1.87, "asymmetry": 0.63, "isotope": "17O", "quadrupole_coupling_size_MHz": 1.16, "highest_NQR_line_MHz": 0.326}, "O3": {"Vzz_1e21_V_per_m2": 1.1, "asymmetry": 0.03, "isotope": "17O", "quadrupole_coupling_size_MHz": 0.678, "highest_NQR_line_MHz": 0.203}, "O4": {"Vzz_1e21_V_per_m2": -1.86, "asymmetry": 0.08, "isotope": "17O", "quadrupole_coupling_size_MHz": 1.15, "highest_NQR_line_MHz": 0.346}, "O5": {"Vzz_1e21_V_per_m2": 2.7, "asymmetry": 0.9, "isotope": "17O", "quadrupole_coupling_size_MHz": 1.67, "highest_NQR_line_MHz": 0.45}, "O6": {"Vzz_1e21_V_per_m2": -1.93, "asymmetry": 0.38, "isotope": "17O", "quadrupole_coupling_size_MHz": 1.19, "highest_NQR_line_MHz": 0.348}, "O7": {"Vzz_1e21_V_per_m2": 4.05, "asymmetry": 0.87, "isotope": "17O", "quadrupole_coupling_size_MHz": 2.51, "highest_NQR_line_MHz": 0.677}, "O8": {"Vzz_1e21_V_per_m2": -4.94, "asymmetry": 0.42, "isotope": "17O", "quadrupole_coupling_size_MHz": 3.06, "highest_NQR_line_MHz": 0.888}}}, "ground_state": {"method": "r²SCAN", "program": "dft", "energy_above_hull_meV_per_atom": 39, "magnetic_order": "none"}, "notes_on_the_results": {"notes": ["By Löwdin's projections, Al1's p orbital along the axis of Vzz holds 0.40 electrons, and the two across it 0.43 each on average; Al2's p orbital along the axis of Vzz holds 0.42 electrons, and the two across it 0.42 each on average. These counts move charge from anions to cations, so they compare only between sites with like neighbours, and to about 0.03 electron. In our tests an imbalance of under 0.2 electron followed the gradient poorly.", "Where the asymmetry is near 1, Vzz's sign and axis say little.", "The remaining notes are on the crystal's structure and ground state.", "The crystal lies 39 meV per atom above another structure of this formula, one from the Materials Project in space group C2/m too but with its atoms arranged differently."]}, "run_times": {"this_property": ["r²SCAN single point with electric field gradients (24 atoms, 144 k-points): 9 s on 16 vCPUs (AMD EPYC).", "r²SCAN single point (24 atoms, 144 k-points): 12 s on 16 vCPUs (AMD EPYC).", "Together these used 5.6 vCPU-minutes."]}}